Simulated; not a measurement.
{"formula": "HfPt2Zn3", "space_group": "P6/mmm", "property": "optical response and colour of a metal", "method": {"name": "r²SCAN", "program": "dft", "known_error": "In our tests on 21 metals, its reflectance near 633 nm missed the measured one by 4 percentage points in the median, but by 19 to 28 in copper, TiN and AuAl₂, and in an earlier test by 38 in VN."}, "notes": ["The spectrum is that of independent particles, without local fields or spin–orbit coupling. The free electrons' damping isn't calculated, but taken as 0.1 eV. The transitions between bands are smeared by 0.1 eV, and their lifetimes, which would smooth peaks and dips, are left out.", "A reflectance is a flat surface's at normal incidence, and the colour is that of its mirror reflection in daylight. They and ε are means over polarisations. The film is free-standing and has that mean ε, and the sunlight is AM1.5G. The sphere is far smaller than the wavelength, and a value for a range is a mean over photon energy.", "The lowest plasmon is taken as the first energy at which ε₁ rises through zero with an ε₂ under 2, or under 5 if that zero is sharp. The strongest peak of energy loss can lie far higher. Over 8 eV ε₁ often grazes zero, so the plasmon can be many eV wide, and another zero could have counted. Its energy hasn't been tested against measurement."], "values": {"unscreened_plasma_energy_of_free_electrons_eV": 5.1, "least_unscreened_plasma_energy_over_polarisations_eV": 3.76, "polarisation_of_plasmon_and_onset": "along c", "lowest_plasmon_eV": 12.59, "interband_onset_eV": null, "reflectance_percent": {"450 nm": 47, "550 nm": 47, "633 nm": 61, "650 nm": 64}, "permittivity_at_633_nm": {"ε1": -7.3, "ε2": 15}, "interband_ε2": {"0.5 eV": 45, "0.75 eV": 17, "1 eV": 21, "1.25 eV": 24, "1.5 eV": 24, "2 eV": 14, "3 eV": 9.9, "5 eV": 8.4}, "plasmonic_quality_−ε1/ε2_at_633_nm": 0.48, "colour_CIELAB": {"L*": 76, "a*": 6, "b*": 1, "C*": 6}, "sunlight_absorbed_by_an_opaque_piece_percent": 39, "daylight_through_a_10_nm_film_percent": 32, "width_of_hyperbolic_range_eV": 0.0, "absorption_of_a_small_sphere_in_water_um2_per_um3": {"400 to 700 nm": 19, "700 to 1350 nm": 3.5}, "mean_interband_ε2_from_800_to_2500_nm": 23}, "structure": {"cell": {"a": 5.037, "c": 4.328}, "sites": [["Hf", "1a", 0, 0, 0], ["Pt", "2c", "1/3", "2/3", 0], ["Zn", "3g", 0.5, 0, 0.5]], "relaxed_in": "r²SCAN", "starting_structure": "a calculated one from the Alexandria database"}, "ground_state": {"method": "r²SCAN", "program": "dft", "energy_above_hull_meV_per_atom": 69, "magnetic_order": "none"}, "notes_on_the_results": {"notes": ["The free electrons' plasma energy is 5.10 eV (3.8 across c and 7.1 along c). The plasmon is given for light polarised along c, where the crystal conducts best. That polarisation's ε₁ first rises through zero at 2.10 eV, but with an ε₂ of 7.1 that is too damped to count as a plasmon. The lowest zero that is sharp, or has little loss, is the plasmon at 12.59 eV.", "Up to 8 eV, the mean ε₂ of the transitions between bands has local peaks of 24 at 1.4 eV and 13 at 4.3 eV. For light polarised along c, the ε₂ of the transitions between bands is already over 1 at 0.3 eV, the lowest energy that is looked at, so no onset is given. A clear window, in which it stays under 1 just above the plasmon, is looked for only where the plasmon lies under 5 eV.", "At 633 nm, depending on the polarisation, it reflects 63% across c and 59% along c, a contrast of 4 points.", "Between 0.5 and 5 eV, a small sphere of it in water absorbs with its most prominent peak at 3.27 eV, where its cross-section for each volume is 36 μm² per μm³ and ε is −2.5 + 5.5i for the polarisation that absorbs most. By 5 eV that cross-section has risen further, to 58. The sphere's plasmon needs ε₁ near −3.5 and a small ε₂.", "From 0.72 eV to 1.69 eV, ε₁ is negative for one polarisation and positive for another, and that is the widest of several such stretches. But to count as hyperbolic it has to be larger in size than ε₂ in both, and no such range is 0.05 eV wide. Within that stretch it comes nearest at 0.96 eV, where ε is 16 + 24i across c and −68 + 20i along c."]}, "run_times": {"this_property": ["r²SCAN single point with independent-particle optics (6 atoms, 810 k-points, 95 bands, k·p interpolation between the k-points): 52 s on 4 vCPUs (AMD EPYC)."]}}